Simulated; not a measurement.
{"title": "Infrared bands before and after a step. Ligand exchange on a hydrogen-ended face, on Si₀.₅Ge₀.₅(100)-(2×1), with one H on each dimer atom: Hf(NMe₂)₄ binds at Si–H and loses NMe₂ as HNMe₂", "sort": "ligand exchange on a hydrogen-ended face", "process": "Steps of this sort occur in a precursor's half-cycle of atomic layer deposition. These molecules and this surface are one of many combinations that were calculated for comparison, and need not be a working process.", "equation": "Si–H* + Hf(NMe₂)₄ → Si–Hf(NMe₂)₃* + HNMe₂", "notation": "A star marks what is bound to the surface. NMe₂ is dimethylamido.", "surface": "Si₀.₅Ge₀.₅(100)-(2×1), with one H on each dimer atom", "molecules": ["Hf(NMe₂)₄, tetrakis(dimethylamido)hafnium (TDMAH)", "HNMe₂, dimethylamine"], "series": [{"series": "on several surfaces: Hf(NMe₂)₄ binds at X–H and loses NMe₂ as HNMe₂", "what_changes": "the surface", "here": "Si₀.₅Ge₀.₅(100)-(2×1), with one H on each dimer atom"}, {"series": "on Si₀.₅Ge₀.₅(100)-(2×1), with one H on each dimer atom: M(NMe₂)₄ binds at Si–H and loses NMe₂ as HNMe₂", "what_changes": "the central atom M", "here": "Hf"}, {"series": "on Si₀.₅Ge₀.₅(100)-(2×1), with one H on each dimer atom: HfL₄ binds at Si–H and loses L as HL", "what_changes": "the ligand L", "here": "NMe₂"}], "method": {"structures": "The slab was cut from the bulk crystal, with 7 atomic layers and an H-capped back. The lowest 2 layers and their H are held. The cell has r²SCAN+rVV10's own lattice constants. The alloy is one random arrangement, with each layer half Ge and every dimer Si–Ge, whereas Ge gathers at a real face. A learned potential (or in a few steps a rule) proposed the step's product, and r²SCAN+rVV10 in our DFT code relaxed it and the surface before the step. Lower forms may exist. The periodic cell is 11.07 by 11.07 Å at 90°, with about 10 Å of vacuum along z. For this record each method relaxed all but the 32 held atoms again, in that same cell, by our quasi-Newton optimiser on VASP's forces, to 0.015 eV/Å unless a doubt says otherwise.", "dft": "Plane-wave PAW DFT in VASP 6.6.1, with a cutoff of 520 eV, a 2×2 mesh of k-points shifted from Γ by 0.5 and 0.5 of a step, Gaussian smearing of 0.01 eV, a dipole correction, and no spin unless a note says so. The slab's Ge has no semicore shells, but for some or all of the atoms that move. A value is r²SCAN+rVV10's unless it names another method.", "vibrations": "Each method's force constants are from central differences of its forces, at ±0.03 Å, or ±0.015 Å for an H on C, N, O, F or another H. Only the atoms whose positions are listed move: the added and the reacting groups, some other groups whose bond to H the step stretches, shortens or turns, and some of the atoms that hold them. The others are held in place, and atoms that a translation of the slab relates share their constants.", "bands": "A band gathers nearby modes with one assignment, and gives their summed intensity and their mean wavenumber, weighted by the intensities of r²SCAN+rVV10's modes. Another method's modes, and those with every moving H replaced by D, are matched by overlap, and left out where that is poor. Modes under 300 cm⁻¹ aren't given, nor the slab's own, nor most that are dark because like groups move out of phase. A band's coupling is the kinetic energy that the held neighbours would have as free masses, as a share of its own. It's stated from 4%, where the band is less sure, and the band is left out from 8%, or from 30% for a ligand's own motion. Some that are given still lie among the slab's own phonons, and would mix with them.", "assignments": "Our code makes the assignments, by each bond's share of the potential energy and the bends' kinetic energies. Shares are rough for bends, and for bonds in a ring or a bridge, so a name with a share under half is unsure too. “On” lists a group's bonded neighbours, and a dash says nothing of a bond's order. Symmetric and antisymmetric compare a bridge's bonds to like atoms, and otherwise the like bonds of the atom that is named first. A skeletal bend changes the directions of the named atom's bonds to heavy atoms. Its share is scaled down above 1100 cm⁻¹, where such motion is mostly recoil. A force constant is the Cartesian one between the bond's two atoms, along the bond, and not a valence one.", "intensities": "An intensity is the usual double-harmonic one, per mole of cells, for only the named directions of the field. The normal one is from the slope of the whole cell's dipole, so it includes the slab's screening, and is that for a field in the vacuum. That slope is found from the forces in fields of ±0.1 V/Å. The in-plane one sums both directions, from PBEsol's Born charges by perturbation theory, with no dipole correction. These are rough on so few k-points, and what their sum misses zero by is taken off the slab's own heavy atoms. ", "anharmonicity": "“With anharmonicity” is an estimate for stretches of H, which takes each bond as a Morse oscillator whose exponent is from DFT's forces at ±0.06 Å, with one exponent for all of a carbon's H. It's rough for hydrogen-bonded groups."}, "known_errors": ["Against 31 measured bands of groups on semiconductors, r²SCAN+rVV10's wavenumbers (with anharmonicity for stretches of H, and otherwise harmonic) are a median 0.6% off, or 12 cm⁻¹, with 12 too high. 30 are within 6%, and the worst is 7% off. Of 23 differences of 20 cm⁻¹ or more between like bands, 23 have the right sign, and their median error is 30%. That passed our marks, which were a median of 2.5%, nine in ten within 6%, four signs in five, and differences to 50%.", "Intensities weren't checked on surfaces. In 21 measured bands of 8 small gases, r²SCAN+rVV10's are a median 18% off, and lie between 0.7 and 1.6 times the measured ones, which are themselves unsure by 10 to 20%.", "On 10 structures, letting one more shell of atoms move moved the bands above 1200 cm⁻¹ by a median of under 0.1% (at most 0.9%), and moved or split the lower ones by a median 0.7% (at most 7.4%). The former's intensities of over 10 km/mol changed by a median of under 1% (at most 87%).", "On 10 structures, a cutoff of 800 eV with finer grids (or on a metal a finer k-mesh and semicore shells) moved the bands above 1200 cm⁻¹ by a median 0.4% (at most 0.9%), and moved or split the lower ones by a median 0.2% (at most 2.1%). The former's intensities of over 10 km/mol changed by a median 3% (at most 25%).", "Wavenumbers are unscaled, and are for this one structure at rest, with its periodic images moving in phase. Overtones, Fermi resonances, line widths, temperature, other conformers and sites, and coupling to groups that are held are all left out."], "before_the_step": {"moving_atoms": "Ge₂Si₃H₅", "modes_given": "15 of 30", "bands": [{"assignment": "Si–H stretch of SiH on two Ge and Si", "at": "Si49 Si51", "share_percent": 77, "mixed_with": "Si–H stretch of SiH on three Ge (23%)", "modes": 2, "harmonic_per_cm": {"r²SCAN+rVV10": 2160, "rev-vdW-DF2": 2080, "PBEsol": 2094}, "with_anharmonicity_per_cm": 2079, "harmonic_with_D_per_cm": 1554, "bond_Å": {"r²SCAN+rVV10": 1.492, "rev-vdW-DF2": 1.505, "PBEsol": 1.507}, "force_constant_eV_per_Å2": 16.2}, {"assignment": "Si–H stretch of SiH on three Ge", "at": "Si53", "share_percent": 54, "mixed_with": "Si–H stretch of SiH on two Ge and Si (46%)", "modes": 1, "harmonic_per_cm": {"r²SCAN+rVV10": 2159, "rev-vdW-DF2": 2080, "PBEsol": 2094}, "with_anharmonicity_per_cm": 2078, "harmonic_with_D_per_cm": 1553, "in_plane_intensity_km_per_mol": {"PBEsol": 0.0}, "bond_Å": {"r²SCAN+rVV10": 1.492, "rev-vdW-DF2": 1.505, "PBEsol": 1.506}, "force_constant_eV_per_Å2": 16.3}, {"assignment": "Ge–H stretch of GeH on Ge and two Si", "at": "Ge56", "modes": 1, "harmonic_per_cm": {"r²SCAN+rVV10": 2067, "rev-vdW-DF2": 1976, "PBEsol": 2008}, "with_anharmonicity_per_cm": 1986, "harmonic_with_D_per_cm": 1471, "bond_Å": {"r²SCAN+rVV10": 1.54, "rev-vdW-DF2": 1.554, "PBEsol": 1.547}, "force_constant_eV_per_Å2": 15.1}, {"assignment": "Ge–H stretch of GeH on two Ge and Si", "at": "Ge52", "modes": 1, "harmonic_per_cm": {"r²SCAN+rVV10": 2060, "rev-vdW-DF2": 1969, "PBEsol": 2002}, "with_anharmonicity_per_cm": 1980, "harmonic_with_D_per_cm": 1467, "bond_Å": {"r²SCAN+rVV10": 1.541, "rev-vdW-DF2": 1.556, "PBEsol": 1.548}, "force_constant_eV_per_Å2": 15.0}, {"assignment": "bend of SiH on two Ge and Si", "at": "Si49 Si51", "modes": 4, "harmonic_per_cm": {"r²SCAN+rVV10": 616, "rev-vdW-DF2": 585, "PBEsol": 581}, "range_per_cm": [604, 621], "harmonic_with_D_per_cm": 457, "normal_intensity_km_per_mol": {"r²SCAN+rVV10": 0.6, "rev-vdW-DF2": 0.5, "PBEsol": 0.4}}, {"assignment": "bend of SiH on three Ge", "at": "Si53", "share_percent": 76, "mixed_with": "bend of SiH on two Ge and Si (20%)", "modes": 2, "harmonic_per_cm": {"r²SCAN+rVV10": 607, "rev-vdW-DF2": 574, "PBEsol": 572}, "harmonic_with_D_per_cm": 451, "normal_intensity_km_per_mol": {"r²SCAN+rVV10": 0.0, "rev-vdW-DF2": 0.1, "PBEsol": 0.1}}, {"assignment": "bend of GeH on Ge and two Si", "at": "Ge56", "modes": 2, "harmonic_per_cm": {"r²SCAN+rVV10": 565, "rev-vdW-DF2": 534, "PBEsol": 538}, "range_per_cm": [558, 568], "harmonic_with_D_per_cm": 405, "normal_intensity_km_per_mol": {"r²SCAN+rVV10": 0.3, "rev-vdW-DF2": 0.5, "PBEsol": 0.4}}, {"assignment": "bend of GeH on two Ge and Si", "at": "Ge52", "modes": 2, "harmonic_per_cm": {"r²SCAN+rVV10": 556, "rev-vdW-DF2": 523, "PBEsol": 530}, "range_per_cm": [556, 561], "harmonic_with_D_per_cm": 398, "normal_intensity_km_per_mol": {"r²SCAN+rVV10": 0.6, "rev-vdW-DF2": 0.4, "PBEsol": 0.3}}], "agreement": "rev-vdW-DF2's wavenumbers lie a mean 4.8% below r²SCAN+rVV10's, and it agrees on the order of 8 of 8 pairs of bands 20 to 200 cm⁻¹ apart. PBEsol's wavenumbers lie a mean 4.1% below r²SCAN+rVV10's, and it agrees on the order of 8 of 8 pairs of bands 20 to 200 cm⁻¹ apart.", "positions_Å": "Si49 6.06 5.08 13.88; Si51 4.99 0.45 13.87; Ge52 7.77 3.32 13.92; Si53 10.52 6.05 13.90; Ge56 3.25 2.18 13.90; H73 5.72 5.49 15.27; H75 5.34 0.04 15.26; H76 8.18 2.98 15.37; H77 10.87 5.65 15.30; H80 2.82 2.52 15.34"}, "after_the_step": {"moving_atoms": "HfGe₂Si₃C₆H₂₂N₃", "modes_given": "73 of 111", "bands": [{"assignment": "antisymmetric C–H stretch of CH₃ on N", "at": "C84 C100 C109", "modes": 3, "harmonic_per_cm": {"r²SCAN+rVV10": 3082, "rev-vdW-DF2": 3001, "PBEsol": 3015}, "range_per_cm": [3080, 3085], "with_anharmonicity_per_cm": 2951, "harmonic_with_D_per_cm": 2281, "normal_intensity_km_per_mol": {"r²SCAN+rVV10": 4.5, "rev-vdW-DF2": 4.4, "PBEsol": 2.8}, "in_plane_intensity_km_per_mol": {"PBEsol": 49}, "bond_Å": {"r²SCAN+rVV10": 1.093, "rev-vdW-DF2": 1.102, "PBEsol": 1.103}, "force_constant_eV_per_Å2": 29.7}, {"assignment": "antisymmetric C–H stretch of CH₃ on N", "at": "C82 C84 C100 C102 C109 C111", "modes": 9, "harmonic_per_cm": {"r²SCAN+rVV10": 2989, "rev-vdW-DF2": 2907, "PBEsol": 2915}, "range_per_cm": [2981, 3013], "with_anharmonicity_per_cm": 2856, "harmonic_with_D_per_cm": 2214, "normal_intensity_km_per_mol": {"r²SCAN+rVV10": 120, "rev-vdW-DF2": 110, "PBEsol": 96}, "in_plane_intensity_km_per_mol": {"PBEsol": 340}, "bond_Å": {"r²SCAN+rVV10": 1.101, "rev-vdW-DF2": 1.11, "PBEsol": 1.112}, "force_constant_eV_per_Å2": 27.5}, {"assignment": "symmetric C–H stretch of CH₃ on N", "at": "C82 C84 C100 C102 C109 C111", "modes": 6, "harmonic_per_cm": {"r²SCAN+rVV10": 2937, "rev-vdW-DF2": 2860, "PBEsol": 2867}, "range_per_cm": [2917, 2946], "by_field_per_cm": {"normal": 2942, "in_plane": 2937}, "with_anharmonicity_per_cm": 2806, "harmonic_with_D_per_cm": 2108, "normal_intensity_km_per_mol": {"r²SCAN+rVV10": 62, "rev-vdW-DF2": 61, "PBEsol": 58}, "in_plane_intensity_km_per_mol": {"PBEsol": 490}, "bond_Å": {"r²SCAN+rVV10": 1.101, "rev-vdW-DF2": 1.11, "PBEsol": 1.112}, "force_constant_eV_per_Å2": 27.5}, {"assignment": "Si–H stretch of SiH on two Ge and Si", "at": "Si51", "modes": 1, "harmonic_per_cm": {"r²SCAN+rVV10": 2140, "rev-vdW-DF2": 2059, "PBEsol": 2072}, "with_anharmonicity_per_cm": 2059, "harmonic_with_D_per_cm": 1539, "bond_Å": {"r²SCAN+rVV10": 1.495, "rev-vdW-DF2": 1.509, "PBEsol": 1.51}, "force_constant_eV_per_Å2": 15.9}, {"assignment": "Si–H stretch of SiH on three Ge", "at": "Si53", "modes": 1, "harmonic_per_cm": {"r²SCAN+rVV10": 2130, "rev-vdW-DF2": 2047, "PBEsol": 2064}, "with_anharmonicity_per_cm": 2048, "harmonic_with_D_per_cm": 1532, "bond_Å": {"r²SCAN+rVV10": 1.497, "rev-vdW-DF2": 1.511, "PBEsol": 1.511}, "force_constant_eV_per_Å2": 15.8}, {"assignment": "Ge–H stretch of GeH on Ge and two Si", "at": "Ge56", "modes": 1, "harmonic_per_cm": {"r²SCAN+rVV10": 2050, "rev-vdW-DF2": 1962, "PBEsol": 1978}, "with_anharmonicity_per_cm": 1971, "harmonic_with_D_per_cm": 1459, "bond_Å": {"r²SCAN+rVV10": 1.544, "rev-vdW-DF2": 1.559, "PBEsol": 1.553}, "force_constant_eV_per_Å2": 14.7}, {"assignment": "Ge–H stretch of GeH on two Ge and Si", "at": "Ge52", "modes": 1, "harmonic_per_cm": {"r²SCAN+rVV10": 2020, "rev-vdW-DF2": 1929, "PBEsol": 1954}, "with_anharmonicity_per_cm": 1938, "harmonic_with_D_per_cm": 1438, "bond_Å": {"r²SCAN+rVV10": 1.549, "rev-vdW-DF2": 1.564, "PBEsol": 1.558}, "force_constant_eV_per_Å2": 14.3}, {"assignment": "antisymmetric deformation of CH₃ on N", "at": "C82 C84 C100 C102 C109 C111", "modes": 11, "harmonic_per_cm": {"r²SCAN+rVV10": 1478, "rev-vdW-DF2": 1434, "PBEsol": 1412}, "range_per_cm": [1436, 1508], "harmonic_with_D_per_cm": 1063, "normal_intensity_km_per_mol": {"r²SCAN+rVV10": 19, "rev-vdW-DF2": 16, "PBEsol": 24}, "in_plane_intensity_km_per_mol": {"PBEsol": 130}}, {"assignment": "umbrella of CH₃ on N", "at": "C82 C84 C100 C102 C109 C111", "mixed_with": "antisymmetric deformation of CH₃ on N (17%)", "modes": 7, "harmonic_per_cm": {"r²SCAN+rVV10": 1447, "rev-vdW-DF2": 1408, "PBEsol": 1384}, "range_per_cm": [1421, 1456], "by_field_per_cm": {"normal": 1454, "in_plane": 1444}, "harmonic_with_D_per_cm": 1096, "normal_intensity_km_per_mol": {"r²SCAN+rVV10": 7.2, "rev-vdW-DF2": 7.2, "PBEsol": 7.8}, "in_plane_intensity_km_per_mol": {"PBEsol": 15}}, {"assignment": "rock of CH₃ on N", "at": "C82 C84 C100 C102 C109 C111", "share_percent": 58, "mixed_with": "antisymmetric deformation of CH₃ on N (18%)", "modes": 3, "harmonic_per_cm": {"r²SCAN+rVV10": 1283, "rev-vdW-DF2": 1244, "PBEsol": 1243}, "range_per_cm": [1283, 1287], "normal_intensity_km_per_mol": {"r²SCAN+rVV10": 11, "rev-vdW-DF2": 10, "PBEsol": 15}, "in_plane_intensity_km_per_mol": {"PBEsol": 150}}, {"assignment": "antisymmetric N–C stretch of CH₃ on N", "at": "C82 C84 C100 C102 C109 C111", "share_percent": 76, "modes": 3, "harmonic_per_cm": {"r²SCAN+rVV10": 1183, "rev-vdW-DF2": 1155, "PBEsol": 1181}, "range_per_cm": [1175, 1191], "normal_intensity_km_per_mol": {"r²SCAN+rVV10": 20, "rev-vdW-DF2": 16, "PBEsol": 10}, "in_plane_intensity_km_per_mol": {"PBEsol": 100}, "bond_Å": {"r²SCAN+rVV10": 1.447, "rev-vdW-DF2": 1.452, "PBEsol": 1.443}, "force_constant_eV_per_Å2": 20.6}, {"assignment": "rock of CH₃ on N", "at": "C82 C84 C100 C102 C109 C111", "modes": 3, "harmonic_per_cm": {"r²SCAN+rVV10": 1147, "rev-vdW-DF2": 1112, "PBEsol": 1098}, "harmonic_with_D_per_cm": 923, "normal_intensity_km_per_mol": {"r²SCAN+rVV10": 5.9, "rev-vdW-DF2": 6.6, "PBEsol": 4.8}, "in_plane_intensity_km_per_mol": {"PBEsol": 3.1}}, {"assignment": "rock of CH₃ on N", "at": "C82 C84 C100 C102 C109 C111", "modes": 6, "harmonic_per_cm": {"r²SCAN+rVV10": 1082, "rev-vdW-DF2": 1049, "PBEsol": 1038}, "range_per_cm": [1078, 1097], "harmonic_with_D_per_cm": 833, "normal_intensity_km_per_mol": {"r²SCAN+rVV10": 2.2, "rev-vdW-DF2": 1.6, "PBEsol": 0.6}, "in_plane_intensity_km_per_mol": {"PBEsol": 12}}, {"assignment": "symmetric N–C stretch of CH₃ on N", "at": "C82 C84 C100 C102 C109 C111", "share_percent": 76, "modes": 3, "harmonic_per_cm": {"r²SCAN+rVV10": 959, "rev-vdW-DF2": 935, "PBEsol": 952}, "range_per_cm": [956, 971], "by_field_per_cm": {"normal": 965, "in_plane": 959}, "harmonic_with_D_per_cm": 831, "normal_intensity_km_per_mol": {"r²SCAN+rVV10": 13, "rev-vdW-DF2": 13, "PBEsol": 12}, "in_plane_intensity_km_per_mol": {"PBEsol": 350}, "bond_Å": {"r²SCAN+rVV10": 1.45, "rev-vdW-DF2": 1.454, "PBEsol": 1.445}, "force_constant_eV_per_Å2": 20.2}, {"assignment": "bend of SiH on two Ge and Si", "at": "Si51", "modes": 2, "harmonic_per_cm": {"r²SCAN+rVV10": 627, "rev-vdW-DF2": 599, "PBEsol": 588}, "range_per_cm": [608, 641], "harmonic_with_D_per_cm": 465, "normal_intensity_km_per_mol": {"r²SCAN+rVV10": 0.0, "rev-vdW-DF2": 0.1, "PBEsol": 0.0}}, {"assignment": "bend of SiH on three Ge", "at": "Si53", "modes": 2, "harmonic_per_cm": {"r²SCAN+rVV10": 610, "rev-vdW-DF2": 577, "PBEsol": 574}, "harmonic_with_D_per_cm": 453, "normal_intensity_km_per_mol": {"r²SCAN+rVV10": 0.5, "rev-vdW-DF2": 0.4, "PBEsol": 0.3}}, {"assignment": "bend of GeH on two Ge and Si", "at": "Ge52", "modes": 2, "harmonic_per_cm": {"r²SCAN+rVV10": 587, "rev-vdW-DF2": 550, "PBEsol": 550}, "range_per_cm": [569, 601], "harmonic_with_D_per_cm": 422, "normal_intensity_km_per_mol": {"r²SCAN+rVV10": 0.3, "rev-vdW-DF2": 0.3, "PBEsol": 0.2}}, {"assignment": "bend of GeH on Ge and two Si", "at": "Ge56", "modes": 2, "harmonic_per_cm": {"r²SCAN+rVV10": 560, "rev-vdW-DF2": 529, "PBEsol": 532}, "range_per_cm": [550, 576], "harmonic_with_D_per_cm": 402, "normal_intensity_km_per_mol": {"r²SCAN+rVV10": 0.7, "rev-vdW-DF2": 0.5, "PBEsol": 0.7}}, {"assignment": "antisymmetric Hf–N stretch of N on two C and Hf", "at": "N83 N101 N110", "share_percent": 49, "mixed_with": "rock of CH₃ on N (30%); symmetric N–C stretch of CH₃ on N (18%)", "modes": 2, "harmonic_per_cm": {"r²SCAN+rVV10": 546, "rev-vdW-DF2": 530, "PBEsol": 529}, "harmonic_with_D_per_cm": 485, "normal_intensity_km_per_mol": {"r²SCAN+rVV10": 0.1, "rev-vdW-DF2": 0.1, "PBEsol": 0.2}, "bond_Å": {"r²SCAN+rVV10": 2.006, "rev-vdW-DF2": 2.017, "PBEsol": 2.005}, "force_constant_eV_per_Å2": 20.2}, {"assignment": "symmetric Hf–N stretch of N on two C and Hf", "at": "N101 N110", "share_percent": 47, "mixed_with": "rock of CH₃ on N (28%); symmetric N–C stretch of CH₃ on N (19%)", "modes": 1, "harmonic_per_cm": {"r²SCAN+rVV10": 539, "rev-vdW-DF2": 524, "PBEsol": 521}, "harmonic_with_D_per_cm": 478, "in_plane_intensity_km_per_mol": {"PBEsol": 0.6}, "bond_Å": {"r²SCAN+rVV10": 2.01, "rev-vdW-DF2": 2.02, "PBEsol": 2.008}, "force_constant_eV_per_Å2": 20.0}, {"assignment": "torsion of CH₃ on N", "at": "C82 C102 C111", "share_percent": 47, "mixed_with": "skeletal bend at Hf on three N and Si (19%); motion of the slab's own bonds (15%)", "modes": 4, "harmonic_per_cm": {"r²SCAN+rVV10": 316, "rev-vdW-DF2": 304, "PBEsol": 296}, "range_per_cm": [300, 334], "by_field_per_cm": {"normal": 313, "in_plane": 319}, "normal_intensity_km_per_mol": {"r²SCAN+rVV10": 13, "rev-vdW-DF2": 11, "PBEsol": 12}, "in_plane_intensity_km_per_mol": {"PBEsol": 8.7}}], "agreement": "rev-vdW-DF2's wavenumbers lie a mean 3.6% below r²SCAN+rVV10's, and it agrees on the order of 30 of 30 pairs of bands 20 to 200 cm⁻¹ apart. PBEsol's wavenumbers lie a mean 3.7% below r²SCAN+rVV10's, and it agrees on the order of 30 of 30 pairs of bands 20 to 200 cm⁻¹ apart.", "positions_Å": "Si49 6.06 5.10 14.05; Si51 4.98 0.45 13.86; Ge52 7.78 3.33 13.90; Si53 10.50 6.06 13.90; Ge56 3.25 2.18 13.88; H75 5.30 0.00 15.25; H76 8.29 2.94 15.31; H77 10.83 5.66 15.31; H80 2.81 2.47 15.33; Hf81 5.70 5.16 16.79; C82 3.12 6.25 16.43; N83 3.72 5.10 17.07; C84 2.76 4.26 17.75; H85 2.41 5.95 15.64; H86 2.59 6.90 17.13; H87 3.88 6.86 15.93; H88 2.26 4.80 18.56; H89 3.26 3.39 18.18; H90 1.99 3.90 17.06; C100 5.99 8.14 17.94; N101 6.50 6.85 17.51; C102 7.93 6.71 17.76; H103 4.92 8.21 17.75; H104 6.48 8.96 17.39; H105 6.17 8.31 19.01; H106 8.31 5.77 17.35; H107 8.50 7.51 17.28; H108 8.16 6.72 18.84; C109 7.55 3.21 18.59; N110 6.51 3.52 17.64; C111 5.89 2.33 17.09; H112 7.97 4.12 19.02; H113 7.17 2.58 19.41; H114 8.37 2.66 18.10; H115 5.11 2.60 16.36; H116 6.62 1.71 16.55; H117 5.41 1.72 17.86"}, "difference_spectrum": {"about": "r²SCAN+rVV10's harmonic spectrum of the moving groups alone, after the step less before, for a field along the normal, with Gaussian lines 20 cm⁻¹ wide at half height. These are its largest peaks above 1020 cm⁻¹ that come from the bands given, each as the km/mol of one line of the same height. A band that only shifts makes a loss beside a gain, though one of the two can be too low or too weak to be listed. Gases aren't included. Nor are any groups that were held, whose intensities can change by as much or more, as an adsorbate screens or turns them.", "peaks": [{"per_cm": 3083, "gain": 4.3, "mostly": "antisymmetric C–H stretch of CH₃ on N"}, {"per_cm": 2985, "gain": 100, "mostly": "antisymmetric C–H stretch of CH₃ on N"}, {"per_cm": 2944, "gain": 53, "mostly": "symmetric C–H stretch of CH₃ on N"}, {"per_cm": 2161, "mostly": "Si–H stretch of SiH on two Ge and Si"}, {"per_cm": 2135, "mostly": "Si–H stretch of SiH on two Ge and Si"}, {"per_cm": 2066, "mostly": "Ge–H stretch of GeH on Ge and two Si"}, {"per_cm": 2045, "mostly": "Ge–H stretch of GeH on Ge and two Si"}, {"per_cm": 2020, "mostly": "Ge–H stretch of GeH on two Ge and Si"}, {"per_cm": 1463, "gain": 12, "mostly": "antisymmetric deformation of CH₃ on N"}, {"per_cm": 1286, "gain": 11, "mostly": "rock of CH₃ on N"}, {"per_cm": 1181, "mostly": "antisymmetric N–C stretch of CH₃ on N"}, {"per_cm": 1148, "gain": 5.8, "mostly": "rock of CH₃ on N"}], "held_groups": "By PBEsol's forces in fields of ±0.1 V/Å, and with each bond as a local mode, the held bonds' stretches' summed normal intensity goes from 49 to 37 km/mol for 2 Ge–H and from 13 to 8 km/mol for 1 Si–H."}, "run_times": ["r²SCAN+rVV10 relaxation in VASP, after a rough warm-up in PBEsol, 2 runs (80 to 107 atoms): 655 to 1,566 s each on 32 vCPUs (AMD EPYC).", "r²SCAN+rVV10 force constants and dipole derivatives by finite differences in VASP, after a rough warm-up in PBEsol, 16 runs (80 to 107 atoms): 1,650 to 12,956 s each on 32 vCPUs (AMD EPYC, Intel Xeon).", "r²SCAN+rVV10 forces in two fields along the normal in VASP, after a rough warm-up in PBEsol, 2 runs (80 to 107 atoms): 613 to 813 s each on 32 vCPUs (AMD EPYC).", "rev-vdW-DF2 relaxation in VASP, after a rough warm-up in PBEsol, 2 runs (80 to 107 atoms): 758 to 3,099 s each on 16 vCPUs (AMD EPYC).", "rev-vdW-DF2 force constants and dipole derivatives by finite differences in VASP, after a rough warm-up in PBEsol, 11 runs (80 to 107 atoms): 2,023 to 9,125 s each on 16 vCPUs (AMD EPYC, Intel Xeon).", "rev-vdW-DF2 forces in two fields along the normal in VASP, after a rough warm-up in PBEsol, 2 runs (80 to 107 atoms): 607 to 1,292 s each on 16 vCPUs (AMD EPYC).", "PBEsol relaxation in VASP, after a rough warm-up in PBEsol, 2 runs (80 to 107 atoms): 243 to 1,713 s each on 16 vCPUs (AMD EPYC, Intel Xeon).", "PBEsol force constants and dipole derivatives by finite differences in VASP, after a rough warm-up in PBEsol, 11 runs (80 to 107 atoms): 1,019 to 8,557 s each on 16 vCPUs (AMD EPYC, Intel Xeon).", "PBEsol Born charges by perturbation theory in VASP, after a rough warm-up in PBEsol, 2 runs (80 to 107 atoms): 1,941 to 2,800 s each on 16 vCPUs (AMD EPYC).", "PBEsol forces in two fields along the normal in VASP, after a rough warm-up in PBEsol, 2 runs (80 to 107 atoms): 343 to 602 s each on 16 vCPUs (AMD EPYC, Intel Xeon)."]}